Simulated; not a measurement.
{"formula": "BaNiSb2", "space_group": "Cmcm", "property": "Mössbauer parameters", "of": {"nucleus": "121Sb"}, "method": {"name": "r²SCAN+rVV10", "program": "dft", "known_error": "In our tests its isomer shifts missed 16 measured ones by 0.5 mm/s on average, and its quadrupole couplings missed 83 measured ones of various elements, three of them Sb's, by 10% in the median."}, "notes": ["The parameters are for atoms at rest. Velocities are for the γ ray of 37.13 keV. The coupling is eQVzz, for the ground level's tabulated quadrupole moment Q of −543 mb (Stone, IAEA, INDC(NDS)-0833, 2021). A site's number counts its element's sites in the structure's order.", "The isomer shift is against InSb, from the density at the nucleus by a straight line that is fitted to the measured shifts of 16 sites. In our tests that line put InSb itself at +0.47 mm/s, and not at zero. How well it ranks similar crystals hasn't been tested.", "Spin–orbit coupling is left out, which can move the gradients at and beside Sb. In our tests it moved some heavy elements' by next to nothing, and Bi's in Bi₂Se₃ by over half."], "structure": {"cell": {"a": 4.838, "b": 17.941, "c": 4.779}, "sites": [["Ba", "4c", 0, 0.1056, 0.25], ["Ni", "4c", 0, 0.3085, 0.25], ["Sb", "4c", 0, 0.4503, 0.25], ["Sb", "4c", 0, 0.7497, 0.25]], "relaxed_in": "r²SCAN+rVV10", "starting_structure": "a calculated one from the Alexandria database"}, "values": {"sites": {"Sb1": {"isomer_shift_mm_per_s": -0.51, "quadrupole_coupling_mm_per_s": 14.45, "Vzz_1e21_V_per_m2": -33.0, "asymmetry": 0.79, "Vzz_axis": "along a"}, "Sb2": {"isomer_shift_mm_per_s": -0.02, "quadrupole_coupling_mm_per_s": 8.47, "Vzz_1e21_V_per_m2": -19.3, "asymmetry": 0.23, "Vzz_axis": "along b"}}, "mean_isomer_shift_mm_per_s": -0.26}, "ground_state": {"method": "r²SCAN+rVV10", "program": "dft", "energy_above_hull_meV_per_atom": 7, "magnetic_order": "none"}, "notes_on_the_results": {"notes": ["By Löwdin's projections, Sb1's valence shell holds 1.60 s and 3.48 p electrons, of which the p orbital along the axis of Vzz holds 1.38 electrons, and the two across it 1.05 each on average; Sb2's valence shell holds 1.63 s and 3.52 p electrons, of which the p orbital along the axis of Vzz holds 1.31 electrons, and the two across it 1.11 each on average. These counts move charge from anions to cations, so they compare only between sites with like neighbours, and to about 0.03 electron. In our tests such counts followed large changes of a gradient, but not always those of about 10%. In a few test crystals an s electron was worth about −19 mm/s of shift, and a p electron +1."]}, "run_times": {"this_property": ["r²SCAN+rVV10 single point with electric field gradients, 2 runs (8 atoms): 21 s (896 k-points) and 27 s (1,944 k-points) on 16 vCPUs (AMD EPYC).", "r²SCAN+rVV10 single point (8 atoms, 448 k-points): 16 s on 16 vCPUs (AMD EPYC).", "Together these used 17 vCPU-minutes."]}}